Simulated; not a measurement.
{"step": "CH2OH* → CH2* + OH*", "face": "Mo(321)", "about": "Part of a network of reactions for the thermal atomic layer deposition of Mo on itself. The slab was cut from the crystal at rev-vdW-DF2's lattice (a = 3.149 Å), and is 8.2 Å thick, with its lowest 45% of atoms held. It has narrow (110) terraces, between close-packed steps. In rev-vdW-DF2's tests of this slab with Cl, CO and an adatom, a finer k-mesh than the energies' moved an energy of adsorption by up to 0.02 eV (0.9%), a wider cell (where the site was the same) by 0.010 eV (0.5%), and more held layers by 0.007 eV (0.4%), where the percentages are of those energies' mean size.", "method": "Plane-wave PAW DFT in our DFT code. rev-vdW-DF2 made the structures and vibrations, from starts that learned potentials proposed, and r²SCAN+rVV10, optB88-vdW and RPBE are single points on those structures. optB88-vdW is close kin to rev-vdW-DF2, so their agreement shows little, and RPBE has no dispersion, so it binds large fragments too weakly. A star marks what is adsorbed. Each fragment is alone in its cell on a clean face, where a film that grows is crowded and rough. Energies are electronic, with no zero-point energy unless they say so. The slab is Mo66, with its lowest 30 atoms held, in a cell of 1.11 nm² by 25 Å, with a dipole correction. Its k-mesh is 2×2 shifted for structures and 3×3 for energies, which are extrapolated from a Gaussian smearing of 0.2 eV. Each energy had a search for lower electronic states. rev-vdW-DF2's also tested for a magnet, and the other methods have spin only where it found one. Wavenumbers are with the slab held still, so by the reduced mass the stretch of a bond to one of its atoms is too low, by up to about half where that atom is much the lighter. Reactants and products are each at their lowest found, and apart, from runs that aren't among those timed here. Atoms count as bonded within 1.22 times the sum of their covalent radii plus 0.1 Å, and hollows of different stacking aren't told apart.", "search": "The learned potential PET-MAD began 18 scans and 40 guesses with the bonds half made, and refined the lowest, which it also tried at 24 other places. Another learned potential climbed from 32 copies of the lowest tops. DFT tried 4 of the lowest paths, and a lower one may exist. Moves between sites and conformers are taken to be faster than the step. One calculator jumped between all these structures, which is the likely cause of any warning on its trajectory's energy.", "known_errors": ["Against 15 barriers of small molecules on Ru, Rh, Ir and NiAl, derived from measurements (three are those of functionals that match molecular beams, one of them RPBE), the mean absolute error was 0.41 eV (46% of the mean size) in rev-vdW-DF2, 0.50 (55%) in r²SCAN+rVV10, 0.35 (39%) in optB88-vdW and 0.16 (18%) in RPBE. On average rev-vdW-DF2 put the 7 from the gas 0.56 eV (77%) too low, the 5 splittings on the surface 0.29 eV (31%) too low and the 3 recombinations 0.28 eV (22%) too high. In rev-vdW-DF2, 29 differences between them of over 0.2 eV (0.87 on average) were 58% off, and 86% had the right sign. So rev-vdW-DF2 missed our pass mark (0.2 eV and 25%, with differences under 50% off and 85% right in sign). RPBE met it. Trends between faces are barely tested. No measured case had a halogen, a precursor or a large ligand, or was on Mo or a silicide.", "A random 162 steps were searched again on PET-MAD alone, about three times as hard and from another seed. In rev-vdW-DF2 its top was over 0.1 eV lower (about 14% of a typical barrier) in 24, and that much higher in 11. Only 10 of the lower ones were converged saddles that lead to the products, and those were at most 0.5 eV lower.", "As a test of the program alone, VASP made r²SCAN+rVV10 single points on the same structures for 1099 steps of smaller fragments without spin. Its barriers differed from our DFT code's by a mean 0.004 eV (0.6% of their mean size), and by at most 0.03."], "outcome": "The top is a saddle that was converged on DFT's forces, with a negative curvature along its mode. DFT relaxations from its two sides gave the structures before and after it. Those could stop at 0.05 eV/Å, so either may be a shelf and no true minimum.", "top_above_the_reactants_eV": {"rev-vdW-DF2": 0.27, "r²SCAN+rVV10": 0.3, "optB88-vdW": 0.22, "RPBE": 0.24, "range": "0.08 eV, 31% of their mean size (0.08 eV without RPBE)"}, "reaction_energy_eV": {"rev-vdW-DF2": -1.78, "r²SCAN+rVV10": -1.97, "optB88-vdW": -1.76, "RPBE": -1.67, "range": "0.30 eV, 17% of their mean size (0.21 eV without RPBE)", "signs": "agree"}, "rates": {"about": "By transition-state theory, at kT/h over the highest in free energy of the top and the two sides, with no tunnelling, diffusion or count of equivalent paths. Where two fragments meet, a constant is per site, and is to be multiplied by both coverages. The adsorbate's atoms vibrate harmonically on a rigid slab, with imaginary modes and those under 50 cm⁻¹ raised to that, which understates the entropy of what is loosely bound.", "°C": [200, 300, 400], "forward": {"rev-vdW-DF2_zero_point_change_to_the_top_eV": -0.07, "rev-vdW-DF2_prefactor_over_the_top_at_300_°C_per_s": "4.7e+12", "log10_rate_constant_per_s": {"rev-vdW-DF2": [10.5, 10.9, 11.2], "r²SCAN+rVV10": [10.1, 10.6, 11.0], "optB88-vdW": [11.0, 11.3, 11.6], "RPBE": [10.8, 11.2, 11.5], "range": [0.9, 0.7, 0.6], "range_without_RPBE": [0.9, 0.7, 0.6]}}, "backward": {"rev-vdW-DF2_zero_point_change_to_the_top_eV": 0.07, "rev-vdW-DF2_prefactor_over_the_top_at_300_°C_per_s": "7.7e+12", "log10_rate_constant_per_s": {"rev-vdW-DF2": [-9.6, -5.7, -3.0], "r²SCAN+rVV10": [-12.0, -7.7, -4.6], "optB88-vdW": [-9.0, -5.2, -2.5], "RPBE": [-8.2, -4.5, -1.9], "range": [3.8, 3.2, 2.7], "range_without_RPBE": [3.0, 2.5, 2.1]}}}, "in_rev-vdW-DF2": {"apart": {"CH2OH*": "C to 2 Mo; O to 1 Mo", "CH2*": "C to 3 Mo; H to 1 Mo", "OH*": "O to 2 Mo"}, "along_the_path": {"before": {"eV_against_the_top_on_the_structures_mesh": -0.27, "parting_C1–O4_Å": 1.49, "bonded": "C to 2 Mo; O to 1 Mo"}, "top": {"eV_against_the_top_on_the_structures_mesh": 0.0, "parting_C1–O4_Å": 1.91, "bonded": "C to 2 Mo; O to 1 Mo"}, "after": {"eV_against_the_top_on_the_structures_mesh": -1.85, "parting_C1–O4_Å": 2.98, "bonded": "C to 2 Mo; O to 2 Mo"}}, "at_the_top": {"bonds_to_the_slab_Å": {"C1–Mo(s)": [2.13, 2.55], "O4–Mo(s)": [2.03]}, "own_bonds_Å": {"C1–H2": 1.1, "C1–H3": 1.1, "O4–H5": 0.98}, "bader_charge_e": -0.65, "bader_charges_e": {"C1": -0.32, "H2": 0.04, "H3": 0.06, "O4": -1.0, "H5": 0.56}, "work_function_eV": {"clean": 4.45, "with_it": 4.27}, "d_band_centre_of_the_bonded_atoms_when_clean_eV": -0.15, "largest_move_of_a_slab_atom_Å": 0.16, "wavenumbers_cm-1": "416i 84 145 171 442 477 512 567 737 887 987 1294 2969 3063 3588", "structure_Å": "C1 0.00 0.00 1.97; H2 0.84 0.60 2.35; H3 -0.49 -0.57 2.76; O4 -1.28 1.41 2.09; H5 -0.73 2.21 2.21; Mo(s) 0.39 -0.91 0.08; Mo(s) -1.50 0.94 0.14"}}, "run_times": ["a search for a fragment's poses with the learned potential PET-MAD (71 atoms): 143 s on 16 vCPUs (AMD EPYC).", "a search for a step's saddles with the learned potential PET-MAD (71 atoms): 762 s on 16 vCPUs (AMD EPYC).", "rev-vdW-DF2 search for a saddle and its ends in our DFT code, with the learned potential PET-MAD choosing the steps, 2 runs (71 atoms): 375 to 3,249 s each on 16 vCPUs (AMD EPYC, Intel Xeon).", "rev-vdW-DF2 relaxation of a slab in our DFT code (66 atoms): 29 s on 16 vCPUs (AMD EPYC).", "rev-vdW-DF2 single point on a slab in our DFT code, with a search for lower electronic states, 3 runs (66 to 71 atoms): 16 to 300 s each on 16 vCPUs (AMD EPYC).", "r²SCAN+rVV10 single point on a slab in our DFT code, with a search for lower electronic states, 2 runs (66 to 71 atoms): 117 to 135 s each on 16 vCPUs (AMD EPYC).", "optB88-vdW single point on a slab in our DFT code, with a search for lower electronic states, 2 runs (66 to 71 atoms): 36 to 70 s each on 16 vCPUs (AMD EPYC).", "RPBE single point on a slab in our DFT code, with a search for lower electronic states, 2 runs (66 to 71 atoms): 34 to 40 s each on 16 vCPUs (AMD EPYC).", "searches for saddles and their ends with a learned potential, and not DFT (71 atoms): 19 s on one shared H100.", "rev-vdW-DF2 force constants of an adsorbate by finite differences in our DFT code (71 atoms): 1,453 s on 16 vCPUs (Intel Xeon)."]}